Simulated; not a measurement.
{"formula": "LaScC", "space_group": "Pmmn", "property": "plasma frequency and Fermi velocity", "method": {"name": "r²SCAN+rVV10", "program": "The DFT code and BoltzTraP2 26.3.1", "known_error": "In our tests on 28 metals, its plasma frequencies missed the measured ones by 13% in the median and were mostly too high, most of all in the magnets Fe and FeSn, at 1.7 and 2.6 times the measured."}, "notes": ["BoltzTraP2 interpolated the bands from 1526 irreducible k-points. The sums over the Fermi surface are at 300 K, without spin–orbit coupling. The plasma frequency is Drude's, unscreened. All electrons are taken to have one mean free path λ, which isn't calculated. Correlations that make electrons heavier are left out.", "These are the figures of the magnetic order that is given, and can change much with that order."], "values": {"plasma_frequency_eV": 1.53, "rms_fermi_velocity_1e5_m_per_s": 1.72, "resistivity_times_mean_free_path_1e-16_ohm_m2": 39.6, "lowest_plasma_frequency_eV": 1.0, "highest_plasma_frequency_eV": 1.87, "resistivity_times_mean_free_path_along_best_axis_1e-16_ohm_m2": 27.8, "resistivity_times_mean_free_path_along_worst_axis_1e-16_ohm_m2": 78.4}, "structure": {"origin_choice": 2, "cell": {"a": 3.547, "b": 4.601, "c": 8.511}, "sites": [["La", "2a", 0.25, 0.25, 0.182], ["Sc", "2a", 0.25, 0.25, 0.5714], ["C", "2b", 0.25, 0.75, 0.6061]], "relaxed_in": "r²SCAN+rVV10", "starting_structure": "a calculated one from the Alexandria database"}, "ground_state": {"method": "r²SCAN+rVV10", "program": "dft", "energy_above_hull_meV_per_atom": null, "magnetic_order": "antiferromagnetic"}, "notes_on_the_results": {"notes": ["The plasma frequency is 1.87 eV along b, 1.59 along a and 1.00 along c, with a root mean square of 1.53. On their own k-mesh, these sums have 0.70 states per eV and atom at the Fermi level.", "The resistivity times λ is 27.8 × 10⁻¹⁶ Ω m² along b, 37.1 along a and 78.4 along c, with a harmonic mean of 39.6.", "The remaining notes are on the crystal's structure and ground state.", "The spin density's absolute value adds up to 0.48 μB per formula unit, and the moments within atomic spheres, without their signs, to 0.07. Before it's relaxed, this state lies 2.8 meV per atom below the one without spin, and 2.7 on a finer k-mesh. Another pattern of the spins is too close in energy to rank, so the pattern is in doubt, and with it the bands near the Fermi level. DFT often gives a metal weak moments that the real one lacks, so this one's may not be real.", "The energy above the hull has no value, since the competing phases weren't searched for spins that no one atom holds, which could lower them too. The crystal's state without spin lies at least 50 meV per atom above the hull, by our list of measured and predicted phases in the same method, and perhaps much more."]}, "run_times": {"this_property": ["r²SCAN+rVV10 single point with band energies (12 atoms, 320 k-points, bands at 80 k-points, spin-polarised): 6.7 min on 4 vCPUs (Intel Xeon).", "r²SCAN+rVV10 single point with band energies, 7 runs (12 atoms, 320 k-points, spin-polarised): from 84 s (bands at 320 k-points) to 4.1 min (bands at 208 k-points) on 16 vCPUs (Intel Xeon), summing to 19 min.", "BoltzTraP2, band interpolation and Boltzmann transport, 4 runs (12 atoms, 16 bands): from 5 s (208 irreducible k-points) to 15 s (1,526 irreducible k-points) on 4 vCPUs (AMD EPYC), summing to 35 s.", "Together these used 5.5 vCPU-hours."]}}